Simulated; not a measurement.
{"formula": "Mg8Ni2Pt", "space_group": "C2/m", "property": "optical response and colour of a metal", "method": {"name": "r²SCAN", "program": "dft", "known_error": "In our tests on 21 metals, its reflectance near 633 nm missed the measured one by 4 percentage points in the median, but by 19 to 28 in copper, TiN and AuAl₂, and in an earlier test by 38 in VN."}, "notes": ["The spectrum is that of independent particles, without local fields or spin–orbit coupling. The free electrons' damping isn't calculated, but taken as 0.1 eV. The transitions between bands are smeared by 0.1 eV, and their lifetimes, which would smooth peaks and dips, are left out.", "A reflectance is a flat surface's at normal incidence, and the colour is that of its mirror reflection in daylight. They and ε are means over polarisations. The film is free-standing and has that mean ε, and the sunlight is AM1.5G. The sphere is far smaller than the wavelength, and a value for a range is a mean over photon energy. The dip is the lowest clear local minimum from 390 to 750 nm, and its place is only rough.", "The lowest plasmon is taken as the first energy at which ε₁ rises through zero with an ε₂ under 2, or under 5 if that zero is sharp. The strongest peak of energy loss can lie far higher. Over 8 eV ε₁ often grazes zero, so the plasmon can be many eV wide, and another zero could have counted. Its energy hasn't been tested against measurement."], "structure": {"cell": {"a": 14.859, "b": 4.416, "c": 6.363, "beta": 110.92}, "sites": [["Mg", "4i", 0.1064, 0, 0.4492], ["Mg", "4i", 0.1696, 0, 0.9382], ["Mg", "4i", 0.3146, 0, 0.7319], ["Mg", "4i", 0.4726, 0, 0.2307], ["Ni", "4i", 0.3131, 0, 0.3217], ["Pt", "2a", 0, 0, 0]], "relaxed_in": "r²SCAN", "starting_structure": "a calculated one from the Alexandria database"}, "values": {"unscreened_plasma_energy_of_free_electrons_eV": 5.65, "least_unscreened_plasma_energy_over_polarisations_eV": 4.96, "polarisation_of_plasmon_and_onset": "in the direction in which the crystal conducts best", "lowest_plasmon_eV": 12.01, "interband_onset_eV": null, "reflectance_percent": {"450 nm": 70, "550 nm": 70, "633 nm": 65, "650 nm": 65}, "permittivity_at_633_nm": {"ε1": -10, "ε2": 21}, "dip_in_reflectance": {"wavelength_nm": 660, "reflectance_percent": 65}, "interband_ε2": {"0.5 eV": 65, "0.75 eV": 55, "1 eV": 34, "1.25 eV": 21, "1.5 eV": 20, "2 eV": 21, "3 eV": 8.3, "5 eV": 3.1}, "plasmonic_quality_−ε1/ε2_at_633_nm": 0.48, "colour_CIELAB": {"L*": 86, "a*": -3, "b*": -1, "C*": 3}, "sunlight_absorbed_by_an_opaque_piece_percent": 27, "daylight_through_a_10_nm_film_percent": 21, "width_of_hyperbolic_range_eV": 0.0, "absorption_of_a_small_sphere_in_water_um2_per_um3": {"400 to 700 nm": 15, "700 to 1350 nm": 4.3}, "mean_interband_ε2_from_800_to_2500_nm": 37}, "ground_state": {"method": "r²SCAN", "program": "dft", "energy_above_hull_meV_per_atom": 71, "magnetic_order": "none"}, "notes_on_the_results": {"notes": ["The free electrons' plasma energy is 5.65 eV (6.0 at 6° from c, 5.9 along b and 5.0 nearly perpendicular to the bc plane). The plasmon is given for light polarised in the direction in which the crystal conducts best. With the transitions between bands, the lowest plasmon lies at 12.01 eV, where that polarisation's ε₁ rises through zero and ε₂, with the free electrons' part, is 0.71.", "For light polarised in the direction in which the crystal conducts best, the ε₂ of the transitions between bands is already over 1 at 0.3 eV, the lowest energy that is looked at, so no onset is given. A clear window, in which it stays under 1 just above the plasmon, is looked for only where the plasmon lies under 5 eV.", "At 633 nm, depending on the polarisation, the reflectance runs from 61 to 70%, a contrast of 9 points.", "The absorption of a small sphere of it in water has no strong, clear peak between 0.5 and 5 eV, but rises to 173 μm² per μm³ by 5 eV. The sphere's plasmon needs ε₁ near −3.5 and a small ε₂."]}, "run_times": {"this_property": ["r²SCAN single point with independent-particle optics (11 atoms, 320 k-points, 80-point k-mesh for the optics, 142 bands, k·p interpolation between the k-points): 41 s on 16 vCPUs (AMD EPYC)."]}}